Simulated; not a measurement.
{"formula": "VWMn2", "space_group": "P4/mmm", "property": "magnetic ground state among collinear orders", "method": {"name": "r²SCAN", "program": "dft", "known_error": "On metals of V to Ni other than oxides and halides in our tests, it told rightly whether a magnet has a net moment or is an antiferromagnet in 82 of 96, made strong magnets' net moments 14% too large on average, and gave moments to 13 of 22 that have no magnetic order. Its competing phases and elements may have used any of our builds. Put on one zero, their energies agreed within 0.13 meV per atom in nine of ten, but about one magnetic run in fifty ended in another state."}, "notes": ["The moments are spins alone, and a site's is that within a sphere whose radius is about 0.4 of its atom's shortest bond.", "The values with spin–orbit coupling rest on a further run, with no atom moved and the spins started along c. All the others leave it out.", "The polarisation is averaged over about 0.1 eV.", "Moments that are too large can reverse the polarisation's sign, as they do in iron.", "In our tests r²SCAN made most magnetic metals' net moments too large, a few by over half. A weak moment can be several times too large, and even a large one may not be real."], "caution": "Some of these results are doubtful; see the notes after them.", "structure": {"cell": {"a": 2.957, "c": 6.141}, "sites": [["V", "1a", 0, 0, 0], ["W", "1b", 0, 0, 0.5], ["Mn", "2h", 0.5, 0.5, 0.2402]], "relaxed_in": "r²SCAN", "starting_structure": "a calculated one from the Alexandria database"}, "values": {"magnetic_order": "ferrimagnetic", "kind_of_order_is_decided_in_this_method": true, "net_moment_μB_per_formula_unit": 1.71, "magnetisation_T": 0.37, "site_moments_μB": {"V": -1.79, "W": -0.61, "Mn": 2.4}, "spin_polarisation_at_fermi_level_percent": 48, "with_spin_orbit": {"sizes_of_spin_moments_μB": {"V": 1.8, "W": 0.6, "Mn": 2.41}, "net_spin_moment_μB_per_formula_unit": 1.75}, "without_it_on_the_same_k_points": {"sizes_of_spin_moments_μB": {"V": 1.79, "W": 0.61, "Mn": 2.4}, "net_spin_moment_μB_per_formula_unit": 1.72}, "list_of_orders": [{"order": "the ground state's order (spins opposed in all of the Mn–V pairs at 2.56 Å and none of the Mn–Mn pairs at 3.20 Å)", "energy_meV_per_magnetic_atom": 0}, {"order": "spins opposed in all of the Mn–V pairs at 2.56 Å and all of the Mn–Mn pairs at 3.20 Å", "energy_meV_per_magnetic_atom": 70}, {"order": "no moments", "energy_meV_per_magnetic_atom": 136}]}, "ground_state": {"method": "r²SCAN", "program": "dft", "energy_above_hull_meV_per_atom": 157}, "notes_on_the_results": {"notes": ["By their coarse meshes of k-points, the list's energies can be several meV off.", "Spins are opposed in all of the Mn–V pairs at 2.56 Å and in none of the Mn–Mn pairs at 2.96 Å.", "This is the lowest state found from 20 collinear starts. The list's distances and energies, per V or Mn atom, are from rougher runs with fewer k-points, on the structure relaxed from parallel spins. Some spins of a parallel start turned over by themselves, so there is no relaxed parallel state to compare with."]}}